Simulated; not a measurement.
{"formula": "FeRu3O6", "space_group": "Cmmm", "property": "orbital make-up of the electronic states", "method": {"name": "r²SCAN+U (U = 2.5 eV on Fe), with Löwdin's projections of the states", "program": "our DFT code", "known_error": "In our tests on eleven compounds of Cr to Ni, VASP's U, which acts on other orbitals than our DFT code's, gave the d states 1 to 9 points more of the valence edge, in one made the lowest empty state another band's, and moved the d states' centre up by up to 0.4 eV and the anion's p down by up to 0.6 in the five where those were compared, while another choice of orbitals often changes a share by 10 to 60% of itself."}, "notes": ["Our DFT code projects the states on free atoms' orbitals, made orthogonal by Löwdin's method, and our own script averages over energy, so counts and shares are approximate.", "A shell's centre is the mean energy of the middle 80% of its filled states, over all its element's atoms, and its marks are the means around their 10% and 90% points. Its count includes its share of the bonds, so a formally empty shell has one too.", "What a shell has below the lowest energy that is counted, as in the 2s bands of N, O and F, is left out, so its count can be short.", "Energies are from the Fermi level, and states are counted down to −12 eV. A shell may have gaps between its marks, so its centre is a mean and needn't be a level. Weight in a distant band can pull a mark far out, and the centre too.", "The U lowers the filled states of the shell that it acts on and raises the empty ones, so these figures depend on its size.", "Densities of states are of both spins, and are converged to about 5%, except beside narrow peaks and in dips. Those at the Fermi level are averaged over about 0.1 eV, so beside a steep edge they take in its tail.", "The rest of the states lies in shells that aren't named, such as most elements' outer s, or in no orbital, as between the atoms. Most metals' empty p shells aren't projected on, so their neighbours' counts and shares take in part of that weight.", "The remaining notes are on the crystal's structure and ground state.", "r²SCAN+U can choose the wrong magnetic order, or give one to a crystal that really has none."], "caution": "The crystal's structure or ground state is in some doubt; see the notes after the results.", "structure": {"cell": {"a": 7.157, "b": 10.336, "c": 2.989}, "sites": [["Fe", "2a", 0, 0, 0], ["Ru", "2b", 0.5, 0, 0], ["Ru", "4f", 0.25, 0.25, 0.5], ["O", "4j", 0, 0.1496, 0.5], ["O", "8p", 0.1896, 0.3681, 0]], "relaxed_in": "r²SCAN+U (U = 2.5 eV on Fe)", "starting_structure": "a calculated one from the Alexandria database"}, "values": {"filled_shells": {"Fe 3d": {"electrons_per_atom": 6.2, "centre_eV": -4.23, "lower_mark_eV": -6.5, "upper_mark_eV": -1.2}, "Ru 4d": {"electrons_per_atom": 6.1, "centre_eV": -3.12, "lower_mark_eV": -7.5, "upper_mark_eV": -0.4}, "O 2p": {"electrons_per_atom": 4.9, "centre_eV": -5.19, "lower_mark_eV": -7.6, "upper_mark_eV": -2.1}}, "states_at_the_fermi_level_per_eV_per_atom": 0.35, "mean_states_per_eV_per_atom_in_ranges_from_the_fermi_level": {"−1.5 to 0 eV": 0.74, "−0.3 to 0 eV": 0.42, "0 to 0.3 eV": 0.37, "0 to 1.5 eV": 0.38}, "shares_at_the_fermi_level_percent": {"Ru 4d": 79, "O 2p": 17, "the rest": 4}, "states_at_the_fermi_level_per_eV_per_atom_of_its_element": {"Fe 3d": 0.01, "Ru 4d": 0.92, "O 2p": 0.097}}, "ground_state": {"method": "r²SCAN+U", "program": "our DFT code", "energy_above_hull_meV_per_atom": 162, "magnetic_order": "ferrimagnetic"}, "notes_on_the_results": {"notes": ["Within 1.5 eV of the Fermi level the density of states, per eV and atom and averaged over about 0.1 eV, is highest (1.22) at −1.10 eV. It stays above half of that from −1.53 to −0.78 eV, which reaches beyond those 1.5 eV. Within 1.5 eV of the Fermi level it is lowest (0.045) at +1.45 eV.", "The remaining notes are on the crystal's structure and ground state.", "The electrons with a U may settle in several states, and this is the lowest that a search found in this cell.", "The crystal comes out as a metal with its U, which suits insulators: a U favours moments, and an order of charges or orbitals that would open a gap can be missed.", "The ground state leaves out spin–orbit coupling, which is strong on Ru, and can change or remove the moments, and with them the order and any gap."]}, "run_times": {"this_property": ["Our DFT code, r²SCAN+U single point with density of states (10 atoms, 432 k-points, 2,662-point k-mesh for the density of states, spin-polarised): 26 s on 16 vCPUs (AMD EPYC)."]}}